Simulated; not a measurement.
{"formula": "Ca2Rh2Ge", "space_group": "C2/c", "property": "Bader charges", "method": {"name": "r²SCAN, with Bader's analysis of the density", "program": "our DFT code", "known_error": "In our tests on over 100 crystals, our DFT code's and VASP's mean charges of an element differed by 0.01 e in the median, and by about 0.3 e at most, in perchlorates, where our DFT code's match a calculation with all the electrons."}, "notes": ["A Bader charge is not an oxidation state: in a salt it's usually smaller, and in an alloy it also counts how the atoms share the space.", "Our own script averages the atoms' charges, and gives any maximum of the density on a bond between two like atoms of a non-metal or metalloid to those atoms.", "Electrons between the atoms, as in an electride, count as an atom's unless the density has a maximum there."], "values": {"mean_charges_e": {"Ca": 1.34, "Rh": -1.22, "Ge": -0.24}, "mean_basin_volumes_Å3": {"Ca": 14.1, "Rh": 26.3, "Ge": 21.8}}, "structure": {"cell": {"a": 9.867, "b": 5.689, "c": 7.483, "beta": 102.51}, "sites": [["Ca", "8f", 0.146, 0.1355, 0.1431], ["Rh", "8f", 0.132, 0.3594, 0.509], ["Ge", "4e", 0, 0.5934, 0.25]], "relaxed_in": "r²SCAN", "starting_structure": "a calculated one from the Open Quantum Materials Database"}, "ground_state": {"method": "r²SCAN", "program": "our DFT code", "energy_above_hull_meV_per_atom": 0, "magnetic_order": "none"}, "run_times": {"this_property": ["Our DFT code, r²SCAN single point with Bader charges (10 atoms, 450 k-points): 14 s on 16 vCPUs (AMD EPYC)."]}}